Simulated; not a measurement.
{"property": "binding energies and charge levels of a defect pair", "host": "4H-SiC", "formula": "SiC", "space_group": "P6_3mc", "defect": "B on a site of Si next to Sc on a site of Si", "symbol": "B_Si–Sc_Si", "method": "The defects' values and the gaps are calculated by DFT, and not measured. The main ones are the hybrid HSE06's, with r²SCAN's beside them where those were obtained. The program is the DFT code, a plane-wave PAW code, at 420 eV, with one mean-value k-point in each supercell. In every functional the cell is held at r²SCAN's lattice, and the host's sites and the distances between them are r²SCAN's. At each charge r²SCAN relaxed many starts in the small cell (sites, bonds made or broken, spins and random moves), and the best of those in the main cell. HSE06 then relaxed the best few at the charges that might be stable, with further starts where a carrier might settle on one atom. In the main cell the lowest states' energies add r²SCAN's change from that k-point to a 2×2×2 mesh. Charged cells have Kumagai and Oba's correction (Phys. Rev. B 89, 195205), by our own code, with the static permittivity. Band edges are the perfect crystal's in the same functional, a hybrid's from a coarse mesh plus r²SCAN's change to a fine one, and they aren't shifted to the measured gap. As a check of the size, r²SCAN's lowest structures were relaxed again in the large cell. There is no spin–orbit coupling, dispersion term or vibrational energy. Each run's spin is collinear and fixed. Open shells with no net spin were tried only on dangling bonds in a covalent crystal, or where some moments had turned over by themselves. Holes on separate anions were mostly tried only with parallel spins, so their net spin is undecided.", "known_error": "Against 60 measured levels of pairs, most of them in Si and none a deep one in an oxide, this method's HSE06 missed by 0.09 eV on average and by at most 0.42, so close levels or spins may be in the wrong order, and 14 of the 60 came out metastable or at or beyond a band's edge. Against 18 measured binding energies HSE06 missed by 0.21 eV on average and by at most 0.74, nearly always binding too strongly. Other functionals' values weren't checked against measurements. Levels in wide-gap oxides and nitrides are probably less sure, since they move with the share of exact exchange. The large cell moved about 95% of r²SCAN's levels and bindings by 0.09 eV or less, though it tends to move a layered host's further. Searching 61 defects again, with three times the random moves, found a lower state in HSE06 for 5 of them, by 0.2 to 0.5 eV, and at 7 of 183 stable charges.", "definitions": "The two parts are nearest neighbours of their kinds of site, and an interstitial lies beside its partner or on an atom beside it. A binding energy is the separate parts' energy less the pair's, so it's positive where they attract. At a fixed charge the parts share it in the cheapest way that their counted states allow, which may leave a hole (h⁺) or an electron (e⁻) to the crystal. At a given Fermi level each has its own stable charge, and electrons come and go at that level. A neutral defect is the lowest of its neutral state and its charged ones with their carriers given to the crystal, at the band's edge or self-trapped. Each charge has the lowest sites, shape and spin that were found for it, so a level may join states on unlike sites. Levels are thermodynamic. Stable charges, structures and unlabelled values are HSE06's. A level at or just beyond an edge is of a localised state, and may lie inside the real gap, above all where HSE06's is too narrow. Another functional's values are for the same charges, from its own valence band, and may lie outside its own gap. They're left out where no such state was obtained in it, or its lowest isn't counted. A state isn't counted if a carrier has over 30% of its weight spread on the far half of the atoms, so shallow, hydrogen-like levels are missing, and such a donor or acceptor shows as charged across the gap. Nor is one in which the host breaks down at an extreme charge, by joining its anions with more holes than the parts bring or by further atoms leaving their sites, though most that have a milder charge's shape do count, as do most pairs with v_O at +2. Such states weren't searched in full. A state's energy is its cell's less the perfect cell's, with its electrons exchanged at the valence band's top and no reservoir for its atoms. Its nearest atoms are in Å from its middle. An atom's moment is the spin in its share of the cell, which can be a neighbour's dangling bond's. A small v is a vacancy.", "notes_with_values_in_HSE06_unless_they_name_another_method": ["Some of these results are doubtful; see the notes after them."], "band_gap_eV": {"HSE06": 3.14, "r2SCAN": 2.6}, "binding_energies": {"at_fixed_charge": [{"reaction": "B_Si(0) + Sc_Si(0) → B_Si–Sc_Si(0)", "binding_eV": {"HSE06": 1.14}}, {"reaction": "B_Si(-1) + Sc_Si(0) → B_Si–Sc_Si(-1)", "binding_eV": {"HSE06": 0.62, "r2SCAN": 0.56, "r2SCAN_in_the_large_cell": 0.59}}, {"reaction": "B_Si(-1) + Sc_Si(-1) → B_Si–Sc_Si(-2)", "binding_eV": {"HSE06": -0.38, "r2SCAN": -0.37, "r2SCAN_in_the_large_cell": -0.36}}], "by_fermi_level_in_HSE06": [{"fermi_level": "the valence band's top", "reaction": "B_Si(0) + Sc_Si(0) → B_Si–Sc_Si(0)", "binding_eV": {"HSE06": 1.14}}, {"fermi_level": "mid-gap", "reaction": "B_Si(-1) + Sc_Si(-1) → B_Si–Sc_Si(-2)", "binding_eV": {"HSE06": -0.38}}, {"fermi_level": "the conduction band's bottom", "reaction": "B_Si(-1) + Sc_Si(-1) → B_Si–Sc_Si(-2)", "binding_eV": {"HSE06": -0.38}}], "between_neutral_defects_in_HSE06": {"binding_eV": {"HSE06": 1.14}, "with_their_carriers_in_the_crystal": []}, "further_apart_in_r2SCAN": {"charge": -2, "about": "Some pairings beyond nearest neighbours, on the nearest pair's kinds of site, each relaxed once at its spin, with no search. A negative energy means that it's bound more strongly.", "pairings": [{"sites_apart_Å": 4.36, "energy_above_the_nearest_pair_eV": {"r2SCAN": -0.07}}, {"sites_apart_Å": 4.36, "energy_above_the_nearest_pair_eV": {"r2SCAN": -0.06}}]}}, "stable_charges_in_HSE06": [0, -1, -2], "charge_transition_levels": [{"transition": "(0/-1)", "above_valence_band_eV": {"HSE06": 0.82, "r2SCAN": 0.27, "r2SCAN_in_the_large_cell": 0.26}, "below_conduction_band_in_HSE06_eV": 2.32}, {"transition": "(-1/-2)", "above_valence_band_eV": {"HSE06": 1.46, "r2SCAN": 1.16, "r2SCAN_in_the_large_cell": 1.14}, "below_conduction_band_in_HSE06_eV": 1.68}], "levels_at_or_just_beyond_an_edge_in_HSE06": [{"transition": "(+1/0)", "above_valence_band_eV": {"HSE06": 0.0, "r2SCAN": -0.2}, "below_conduction_band_in_HSE06_eV": 3.14}], "parts_alone": {"B_Si": {"stable_charges_in_HSE06": [0, -1], "charge_transition_levels": [{"transition": "(0/-1)", "above_valence_band_eV": {"HSE06": 0.29}, "below_conduction_band_in_HSE06_eV": 2.85}], "levels_at_or_just_beyond_an_edge_in_HSE06": [{"transition": "(+1/0)", "above_valence_band_eV": {"HSE06": -0.08}, "below_conduction_band_in_HSE06_eV": 3.22}]}, "Sc_Si": {"stable_charges_in_HSE06": [0, -1], "charge_transition_levels": [{"transition": "(0/-1)", "above_valence_band_eV": {"HSE06": 0.47, "r2SCAN": 0.23, "r2SCAN_in_the_large_cell": 0.2}, "below_conduction_band_in_HSE06_eV": 2.67}], "levels_at_or_just_beyond_an_edge_in_HSE06": [{"transition": "(+1/0)", "above_valence_band_eV": {"HSE06": -0.04, "r2SCAN": -0.22}, "below_conduction_band_in_HSE06_eV": 3.18}]}}, "states": [{"method": "HSE06, with r²SCAN's change to the finer mesh in its energy", "charge": 2, "stable_for_fermi_levels_eV": null, "net_spin_μB": 0, "structure": "One C lies 0.93 Å from a 4-fold site of Si, with 1 B at 1.49 Å, 1 C at 1.50 Å and 1 Sc at 2.80 Å. One B lies 0.58 Å from a 4-fold site of Si, with 3 C at 1.49 to 1.63 Å. One Sc lies 0.34 Å from a 4-fold site of Si, with 5 C at 2.11 to 2.92 Å. A 4-fold site of C is empty, 1.47 Å from the C, 2.23 Å from the B and 1.55 Å from the Sc.", "energy_eV": {"HSE06": -1013.461}, "of_which_Kumagai_Oba_correction_eV": 0.66}, {"method": "HSE06, with r²SCAN's change to the finer mesh in its energy", "charge": 1, "stable_for_fermi_levels_eV": null, "net_spin_μB": 1, "structure": "One B lies on a 4-fold site of Si, with 4 C at 1.65 to 1.74 Å. One Sc lies 0.38 Å from a 4-fold site of Si, with 5 C at 2.11 to 2.86 Å. Those two atoms are 2.82 Å apart. Of the host's other atoms, these have drawn together: C–C from 3.08 to 1.69 Å. Of the host's other atoms, these have drawn apart: C–Si from 1.88 to 2.51 Å. Its largest moments, in μB, are 0.49 on C and 0.10 on Sc.", "energy_eV": {"HSE06": -1014.45}, "of_which_Kumagai_Oba_correction_eV": 0.137}, {"method": "HSE06, with r²SCAN's change to the finer mesh in its energy", "charge": 0, "stable_for_fermi_levels_eV": [0.0, 0.82], "net_spin_μB": 0, "structure": "One Sc lies 0.34 Å from a 4-fold site of Si, with 5 C at 2.10 to 2.90 Å. One B lies on a 4-fold site of Si, with 4 C at 1.62 to 1.81 Å. Those two atoms are 2.82 Å apart. Of the host's other atoms, these have drawn together: C–C from 3.08 to 1.75 Å.", "energy_eV": {"HSE06": -1014.452}, "of_which_Kumagai_Oba_correction_eV": 0, "nearest_atoms": ["Sc 0.83 1.13 -0.15", "B -0.83 -1.13 0.15", "C 0.56 -1.14 -0.69", "C -2.13 -0.38 -0.56", "C -0.69 -1.21 1.81", "C -0.33 -2.65 -0.69", "C -0.79 2.37 -0.65", "C 0.88 1.41 1.99", "C 2.53 2.37 -0.65"], "next_state_found": {"method": "HSE06", "higher_by_eV": {"HSE06": 0.46}, "net_spin_μB": 2, "structure": "One B lies on a 4-fold site of Si, with 4 C at 1.70 to 1.82 Å. One Sc lies 0.31 Å from a 4-fold site of Si, with 5 C at 2.08 to 2.72 Å. Those two atoms are 2.87 Å apart. Its largest moments, in μB, are 0.56 on C, 0.52 on C and 0.23 on Sc."}}, {"method": "HSE06, with r²SCAN's change to the finer mesh in its energy", "charge": -1, "stable_for_fermi_levels_eV": [0.82, 1.46], "net_spin_μB": 1, "structure": "One Sc lies on a 4-fold site of Si, with 5 C at 2.09 to 2.81 Å. One B lies on a 4-fold site of Si, with 4 C at 1.69 to 1.82 Å. Those two atoms are 2.91 Å apart. Its largest moments, in μB, are 0.59 on C and 0.11 on Sc.", "energy_eV": {"HSE06": -1013.635}, "of_which_Kumagai_Oba_correction_eV": 0.153, "nearest_atoms": ["Sc -0.76 -0.44 1.16", "B 0.76 0.44 -1.16", "C 1.01 0.59 0.50", "C 2.14 -0.44 -1.74", "C 0.69 2.08 -1.73", "C -0.76 -0.44 -1.65", "C -2.57 0.50 0.70", "C -0.86 -2.48 0.70", "C -0.85 -0.49 3.36"], "next_state_found": {"method": "HSE06, with r²SCAN's change to the finer mesh in its energy", "higher_by_eV": {"HSE06": 0.03}, "net_spin_μB": 1, "structure": "One Sc lies on a 4-fold site of Si, with 4 C at 2.09 to 2.16 Å. One B lies on a 4-fold site of Si, with 4 C at 1.68 to 1.78 Å. Those two atoms are 2.99 Å apart. Its largest moments, in μB, are 0.57 on C, 0.12 on Sc and 0.10 on C."}}, {"method": "HSE06, with r²SCAN's change to the finer mesh in its energy", "charge": -2, "stable_for_fermi_levels_eV": [1.46, 3.14], "net_spin_μB": 0, "structure": "One Sc lies on a 4-fold site of Si, with 5 C at 2.09 to 2.87 Å. One B lies on a 4-fold site of Si, with 4 C at 1.68 to 1.85 Å. Those two atoms are 2.95 Å apart.", "energy_eV": {"HSE06": -1012.173}, "of_which_Kumagai_Oba_correction_eV": 0.645, "nearest_atoms": ["Sc -0.79 -0.45 1.17", "B 0.79 0.45 -1.17", "C 0.94 0.54 0.51", "C 2.17 -0.42 -1.78", "C 0.72 2.09 -1.78", "C -0.75 -0.43 -1.71", "C -2.57 0.53 0.64", "C -0.83 -2.49 0.64", "C -0.83 -0.48 3.36"], "next_state_found": {"method": "HSE06, with r²SCAN's change to the finer mesh in its energy", "higher_by_eV": {"HSE06": 0.05}, "net_spin_μB": 0, "structure": "One Sc lies on a 4-fold site of Si, with 4 C at 2.11 to 2.15 Å. One B lies on a 4-fold site of Si, with 4 C at 1.69 to 1.79 Å. Those two atoms are 3.04 Å apart."}}], "search": {"charges_tried": [-4, -3, -2, -1, 0, 1, 2], "r2SCAN_relaxations_in_the_small_cell": 393, "r2SCAN_relaxations_in_the_main_cell": 37, "HSE06_relaxations": 13}, "host_crystal": {"lattice": "relaxed in r²SCAN", "primitive_cell_Å": ["3.0775 0.0000 0.0000", "-1.5388 2.6652 0.0000", "0.0000 0.0000 10.0765"], "atoms_Å": ["Si 0.0000 0.0000 10.0762", "Si 0.0000 0.0000 5.0380", "Si 0.0000 1.7768 2.5194", "Si 1.5388 0.8884 7.5577", "C 0.0000 0.0000 1.8885", "C 0.0000 0.0000 6.9268", "C 0.0000 1.7768 4.4143", "C 1.5388 0.8884 9.4526"], "static_permittivity_in_r2SCAN_xx_yy_zz": [9.7, 9.7, 10.4], "supercells": {"small": {"atoms": 96, "nearest_image_Å": 10.7}, "main": {"atoms": 160, "nearest_image_Å": 12.3, "matrix": [[0, 4, 0], [2, -1, -1], [-5, -2, 0]], "k_point": [0.188, 0.145, 0.25]}, "large": {"atoms": 320, "nearest_image_Å": 15.9}}}, "notes_on_the_results": {"notes_with_values_in_HSE06_unless_they_name_another_method": ["Sc_Si(+1) has another spin within 0.1 eV, so its spin is undecided."]}, "run_times": ["search of many r²SCAN relaxations, four at a time, in the small cell, 11 runs (96 atoms): 622 to 1,330 s each on 16 vCPUs (AMD EPYC, Intel Xeon).", "r²SCAN relaxation, in the main cell, 41 runs: 28 to 133 s each on 8 vCPUs (AMD EPYC).", "HSE06 band edges, in the primitive cell (8 atoms): 8 s on 32 vCPUs (AMD EPYC).", "r²SCAN band edges, in the primitive cell, 2 runs (8 atoms): 6 to 10 s each on 32 vCPUs (AMD EPYC).", "HSE06 relaxation, in the main cell, 14 runs: 5 to 14 s each on one H100.", "r²SCAN single point, in the main cell on 2×2×2 k-points, 27 runs: 32 to 89 s each on 16 vCPUs (AMD EPYC).", "r²SCAN single point, in the main cell, 9 runs: 21 to 46 s each on 8 vCPUs (AMD EPYC, Intel Xeon).", "r²SCAN relaxation, in the large cell: 31 s on 32 vCPUs (AMD EPYC).", "r²SCAN relaxation, in the large cell, 4 runs: 5 to 9 s each on one H100."]}